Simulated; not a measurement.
{"formula": "Ca4HfTa3N8", "space_group": "R-3m", "property": "electric field gradients and quadrupole couplings", "method": {"name": "r²SCAN", "program": "dft", "known_error": "In our tests on 74 crystals, 83 quadrupole couplings of various elements lay typically 10% from the measured ones, and within 25% four times in five, though small ones can be far off."}, "notes": ["The gradients are for atoms at rest. Vzz is the tensor's principal value of largest size. A coupling is the size of eQVzz/h, for the isotope's tabulated quadrupole moment Q (Stone, IAEA, INDC(NDS)-0833, 2021). A site's number counts its element's sites in the structure's order.", "Spin–orbit coupling is left out, which can move the gradients at and beside Hf and Ta. In our tests it moved some heavy elements' by next to nothing, and Bi's in Bi₂Se₃ by over half."], "caution": "Some of these results are doubtful; see the notes after them.", "structure": {"cell": {"a": 6.381, "c": 16.646}, "sites": [["Ca", "3a", 0, 0, 0], ["Ca", "9e", 0.5, 0, 0], ["Hf", "3b", 0, 0, 0.5], ["Ta", "9d", 0.5, 0, 0.5], ["N", "6c", 0, 0, 0.2375], ["N", "18h", 0.1635, 0.8365, 0.0961]], "relaxed_in": "r²SCAN", "starting_structure": "a calculated one from the Alexandria database"}, "values": {"sites": {"Ca1": {"Vzz_1e21_V_per_m2": -2.97, "asymmetry": 0.0, "isotope": "43Ca", "quadrupole_coupling_size_MHz": 2.93, "highest_NQR_line_MHz": 0.628}, "Ca2": {"Vzz_1e21_V_per_m2": -2.67, "asymmetry": 0.01, "isotope": "43Ca", "quadrupole_coupling_size_MHz": 2.63, "highest_NQR_line_MHz": 0.564}, "Hf": {"Vzz_1e21_V_per_m2": 3.74, "asymmetry": 0.0, "isotope": "177Hf", "quadrupole_coupling_size_MHz": 304, "highest_NQR_line_MHz": 65.2}, "Ta": {"Vzz_1e21_V_per_m2": 4.11, "asymmetry": 0.09, "isotope": "181Ta", "quadrupole_coupling_size_MHz": 315, "highest_NQR_line_MHz": 67.4}, "N1": {"Vzz_1e21_V_per_m2": -0.58, "asymmetry": 0.0, "Vzz_axis": "along c", "isotope": "14N", "quadrupole_coupling_size_MHz": 0.285, "highest_NQR_line_MHz": 0.214}, "N2": {"Vzz_1e21_V_per_m2": -0.54, "asymmetry": 0.84, "Vzz_axis": "at 76° to its shortest bond (to Ta)", "isotope": "14N", "quadrupole_coupling_size_MHz": 0.265, "highest_NQR_line_MHz": 0.255}}}, "ground_state": {"method": "r²SCAN", "program": "dft", "energy_above_hull_meV_per_atom": 10, "magnetic_order": "none"}, "notes_on_the_results": {"notes": ["By Löwdin's projections, N1's p orbital along the axis of Vzz holds 1.44 electrons, and the two across it 1.41 each on average; N2's p orbital along the axis of Vzz holds 1.44 electrons, and the two across it 1.42 each on average. These counts move charge from anions to cations, so they compare only between sites with like neighbours, and to about 0.03 electron. In our tests an imbalance of under 0.2 electron followed the gradient poorly.", "At Ca1, Ca2, Hf and Ta, a coarser mesh of k-points may change the gradient by up to a quarter, or by 0.04 × 10²¹ V/m² where it is small.", "Where the asymmetry is near 1, Vzz's sign and axis say little."]}, "run_times": {"this_property": ["r²SCAN single point with electric field gradients (16 atoms, 1,024 k-points): 11 s on 16 vCPUs (AMD EPYC).", "r²SCAN single point with electric field gradients (16 atoms, 448 k-points): 22 s on 4 vCPUs (AMD EPYC).", "r²SCAN single point (16 atoms, 11×11×11 k-mesh): 19 s on 16 vCPUs (AMD EPYC).", "Together these used 9.5 vCPU-minutes."]}}